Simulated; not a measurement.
{"formula": "Mg2In5Bi4", "space_group": "P2/m", "property": "orbital make-up of the electronic states", "method": {"name": "r²SCAN+rVV10, with Löwdin's projections of the states", "program": "our DFT code", "known_error": "In our tests on 61 crystals, our DFT code and VASP agreed within 0.05 eV on a centre and 1 point on a share nine times in ten, but another choice of orbitals often changes a share by 10 to 60% of itself, and typically moves a centre by 0.1 eV, or by 0.3 for an early metal's d and 0.7 for a metal's p."}, "notes": ["Our DFT code projects the states on free atoms' orbitals, made orthogonal by Löwdin's method, and our own script averages over energy, so counts and shares are approximate.", "A shell's centre is the mean energy of the middle 80% of its filled states, over all its element's atoms, and its marks are the means around their 10% and 90% points. Its count includes its share of the bonds, so a formally empty shell has one too.", "Energies are from the Fermi level, and states are counted down to −17 eV. A shell may have gaps between its marks, so its centre is a mean and needn't be a level. Weight in a distant band can pull a mark far out, and the centre too.", "Densities of states are of both spins, and are converged to about 5%, except beside narrow peaks and in dips. Those at the Fermi level are averaged over about 0.1 eV, so beside a steep edge they take in its tail.", "The rest of the states lies in shells that aren't named, such as most elements' outer s, or in no orbital, as between the atoms. Most metals' empty p shells aren't projected on, so their neighbours' counts and shares take in part of that weight.", "These states are calculated without spin–orbit coupling, which would split Bi 6p and In 5p."], "structure": {"cell": {"a": 8.318, "b": 3.372, "c": 11.035, "beta": 95.16}, "sites": [["Mg", "2m", 0.4289, 0, 0.3605], ["In", "1a", 0, 0, 0], ["In", "2m", 0.0393, 0, 0.306], ["In", "2m", 0.3159, 0, 0.8521], ["Bi", "2n", 0.2578, 0.5, 0.5564], ["Bi", "2n", 0.3279, 0.5, 0.1301]], "relaxed_in": "r²SCAN+rVV10", "starting_structure": "a calculated one from the Alexandria database"}, "values": {"filled_shells": {"In 5s": {"electrons_per_atom": 1.5, "centre_eV": -4.44, "lower_mark_eV": -7.2, "upper_mark_eV": -1.0}, "In 5p": {"electrons_per_atom": 1.6, "centre_eV": null, "lower_mark_eV": null, "upper_mark_eV": -0.7}, "Bi 6s": {"electrons_per_atom": 1.8, "centre_eV": -10.79, "lower_mark_eV": -12.2, "upper_mark_eV": -5.3}, "Bi 6p": {"electrons_per_atom": 3.5, "centre_eV": -2.71, "lower_mark_eV": -6.1, "upper_mark_eV": -0.5}}, "states_at_the_fermi_level_per_eV_per_atom": 0.39, "mean_states_per_eV_per_atom_in_ranges_from_the_fermi_level": {"−1.5 to 0 eV": 0.47, "−0.3 to 0 eV": 0.45, "0 to 0.3 eV": 0.38, "0 to 1.5 eV": 0.46}, "shares_at_the_fermi_level_percent": {"Bi 6p": 47, "In 5p": 29, "In 5s": 12, "Bi 6s": 3, "the rest": 9}, "states_at_the_fermi_level_per_eV_per_atom_of_its_element": {"In 5s": 0.1, "In 5p": 0.25, "Bi 6s": 0.036, "Bi 6p": 0.5}}, "ground_state": {"method": "r²SCAN+rVV10", "program": "our DFT code", "energy_above_hull_meV_per_atom": 121, "magnetic_order": "none"}, "notes_on_the_results": {"notes": ["Part of In 5p lies far down, among the s bands, which pull its lower mark down to −10.0 eV, and can pull its centre too, which comes out at −3.60 eV, so neither is given as a value.", "Within 1.5 eV of the Fermi level the density of states, per eV and atom and averaged over about 0.1 eV, is highest (0.56) at −1.05 eV. Within 1.5 eV of the Fermi level it is lowest (0.38) at +0.25 eV."]}, "run_times": {"this_property": ["Our DFT code, r²SCAN+rVV10 single point with density of states (11 atoms, 220 k-points, 912-point k-mesh for the density of states): 56 s on 16 vCPUs (AMD EPYC)."]}}